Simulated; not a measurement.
{"formula": "Pd3Au3InAl2", "space_group": "P-62m", "property": "Bader charges", "method": {"name": "r²SCAN, with Bader's analysis of the density", "program": "our DFT code", "known_error": "In our tests on over 100 crystals, our DFT code's and VASP's mean charges of an element differed by 0.01 e in the median, and by about 0.3 e at most, in perchlorates, where our DFT code's match a calculation with all the electrons."}, "notes": ["A Bader charge is not an oxidation state: in a salt it's usually smaller, and in an alloy it also counts how the atoms share the space.", "Our own script averages the atoms' charges, and gives any maximum of the density on a bond between two like atoms of a non-metal or metalloid to those atoms.", "Electrons between the atoms, as in an electride, count as an atom's unless the density has a maximum there.", "The values leave out spin–orbit coupling."], "values": {"mean_charges_e": {"Pd": -0.47, "Au": -0.94, "In": 0.76, "Al": 1.74}, "mean_basin_volumes_Å3": {"Pd": 18.1, "Au": 21.0, "In": 14.5, "Al": 7.7}}, "structure": {"cell": {"a": 7.368, "c": 3.133}, "sites": [["Pd", "3f", 0.3748, 0, 0], ["Au", "3g", 0.6896, 0, 0.5], ["In", "1a", 0, 0, 0], ["Al", "2d", "1/3", "2/3", 0.5]], "relaxed_in": "r²SCAN", "starting_structure": "a calculated one from the Alexandria database"}, "ground_state": {"method": "r²SCAN", "program": "our DFT code", "energy_above_hull_meV_per_atom": 81, "magnetic_order": "none"}, "run_times": {"this_property": ["Our DFT code, r²SCAN single point with Bader charges (9 atoms, 784 k-points): 41 s on 4 vCPUs (Intel Xeon)."]}}